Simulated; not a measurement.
{"formula": "Ca2CuO3", "space_group": "Immm", "property": "relaxed structure and ground state", "method": {"name": "rev-vdW-DF2", "program": "VASP 6.6.1", "in_general": "The crystal is relaxed with density functional theory in VASP, a plane-wave PAW code, using rev-vdW-DF2, a nonlocal van der Waals functional, with spin. DFT starts from a learned potential's guess (PET-MAD or PET-OMat) where that lies near the starting structure, and from the starting structure too where the guess goes far. A few collinear magnetic orders are tried wherever a moment survives, and the relaxation keeps the starting symmetry unless such an order lowers it. All this is at 0 K, for perfectly ordered crystals, without zero-point energy, spin–orbit coupling or a Hubbard U. VASP gives the energies, forces and stresses, and our own optimiser moves the atoms and the cell, with the stress corrected for the finite cutoff."}, "values": {"volume_Å3_per_atom": 12.44, "density_g_per_cm3": 4.26, "formation_energy_eV_per_atom": -2.371, "band_gap_eV": 0.2, "least_direct_gap_eV": 0.4, "magnetic_order": "antiferromagnetic", "net_spin_moment_μB_per_formula_unit": 0.0, "largest_atomic_spin_moment_μB": 0.24}, "structure": {"cell": {"a": 3.243, "b": 3.802, "c": 12.11}, "sites": [["Ca", "4i", 0, 0, 0.3508], ["Cu", "2a", 0, 0, 0], ["O", "2d", 0.5, 0, 0.5], ["O", "4i", 0, 0, 0.1609]], "relaxed_in": "rev-vdW-DF2", "starting_structure": "a measured one from the Crystallography Open Database", "before_relaxation": {"space_group": "Immm", "cell": {"a": 3.259, "b": 3.779, "c": 12.239}, "sites": [["Ca", "4i", 0, 0, 0.35], ["Cu", "2a", 0, 0, 0], ["O", "2d", 0.5, 0, 0.5], ["O", "4i", 0, 0, 0.16]]}}, "measured": ["Measured at an unlisted temperature: a = 3.259 Å, b = 3.779 Å and c = 12.239 Å (Teske and Müller-Buschbaum, Zeitschrift für anorganische und allgemeine Chemie, 1971; COD 2002257). The relaxed volume is 0.9% smaller. In the measured cell, the relaxed fractional coordinates put every atom within 0.02 Å of its measured place."], "notes_on_the_results": {"notes": ["Relaxed Ca₂CuO₃: space group Immm, 6 atoms in the primitive cell, 12.44 Å³ per atom, 4.26 g/cm³", "Neighbours: Ca has 7 O (1 at 2.30, 2 at 2.43 and 4 at 2.50 Å). Cu has 4 O (2 at 1.90 and 2 at 1.95 Å) [CuO₄ square]. O1 has 2 Cu at 1.90 Å (180° apart) and 4 Ca at 2.43 Å. O2 has 1 Cu at 1.95 Å and 5 Ca (1 at 2.30 and 4 at 2.50 Å). The shortest Ca–Cu distance is 3.08 Å, Ca–Ca 3.24 Å and Cu–Cu 3.24 Å.", "Formation energy: −2.371 eV per atom, from fcc Ca (space group Fm-3m), fcc Cu (space group Fm-3m) and O₂ molecules.", "Magnetism: antiferromagnetic, with no net moment. Spins are opposed in all of the Cu–Cu pairs at 3.24 Å and in all at 3.80 Å. The spins form alternating (110) layers, 2.5 Å apart. The pairs that O bridges at over 140° are Cu–O–Cu at 3.80 Å (180°), all opposed. The moments within atomic spheres, whose radii are about 0.4 of each atom's shortest bond and so grow with it, are Cu ±0.24, O2 ±0.04 μB.", "This is the lowest state found from six collinear starts. On the structure relaxed from parallel spins, rougher runs with fewer k-points give the states these energies in meV per Cu, by the share of Cu–Cu pairs that are opposed: this order (all at 3.24 Å and all at 3.80 Å), −16.6; none at 3.24 Å and all at 3.80 Å, −9.3; no moments, 0. With the full k-points, and relaxed only where that promised a gain, this state lies 9.7 meV per Cu below the state without moments. Relaxing this order promised next to no gain, so its structure is the one to which the parallel start relaxed.", "Band gap (rev-vdW-DF2): 0.20 eV, indirect. The least direct gap is 0.40 eV. That is in the zone of the magnetic cell, which is twice as large as the crystal's primitive cell and folds its bands."]}, "run_times": {"this_calculation": ["VASP, rev-vdW-DF2 single point, 11 runs: from 21 s (6 atoms, 240 k-points, light settings) to 3.3 min (12 atoms, 288 k-points, spin-polarised) on 16 vCPUs, summing to 14 min.", "The learned potential PET-OMat, finite-difference Hessian to precondition DFT's relaxation (6 atoms): 8 s on 4 vCPUs (AMD EPYC).", "VASP, rev-vdW-DF2 relaxation (6 atoms, 243 k-points, 3 steps): 97 s on 16 vCPUs (AMD EPYC).", "VASP, rev-vdW-DF2 single point with band energies (12 atoms, 288 k-points, bands at 350 k-points, spin-polarised): 7.2 min on 16 vCPUs (AMD EPYC).", "Together these used 6.0 vCPU-hours."]}}